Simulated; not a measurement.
{"material": "amorphous Si₁₉Sn₁₄Te₆₇", "family": "selector and phase-change alloys", "design": {"base": "Te", "second": "Si", "second_percent": 19, "third": "Sn", "third_percent": 14, "fourth": null, "fourth_percent": 0}, "nominal_atomic_percent": {"Si": 19.0, "Sn": 14.0, "Te": 67.0}, "method": "One cell of this glass, which learned potentials quenched from the melt and DFT then relaxed. One cell's values scatter about the glass's. The melts were cooled under a load, which was chosen to bring six trial glasses near their measured densities. So fast a quench leaves more disorder than a real glass has, and the composition may really crystallise or unmix. VASP then calculated the cells in r²SCAN+rVV10 at one k-point, without spin. A cell counts as relaxed if no force is over 0.15 eV/Å. A learned potential proposes how the ions follow a strain or a field, and directions in which it slides are pinned. That can leave one cell's modulus a fifth too high. The moduli are Voigt's averages, an upper bound. Neighbours are counted within 0.4 Å of the sum of their covalent radii but not across four-membered rings, and their means are over the atoms. The mean bond length averages each kind of bond's median. The formation energy is from the elements' crystals and molecules, whose runs had their own cutoff and k-meshes, with no correction. The electrons' responses are plain r²SCAN's. The spectrum is of independent electrons on a finer mesh, with the empty bands raised by HSE06's shift. Tauc's line is fitted where α is 100,000 to 400,000 per cm. The index is at 1550 nm, from that spectrum alone. The index leaves out the defects' absorption, below the Tauc gap or under 0.25 eV in r²SCAN. A nearly gapless cell's index can be a fifth from the others'.", "check_against_measurements": {"summary": "Against measurements on chalcogenide films and glasses, this method's mean error, and its root-mean-square error in a change, were: density 3% low and 4% (32 cases, and 1 with no value); Young's modulus 14% low and 20% (32 cases); index 7% high and 11% (18 cases); dielectric constant κ 4% high and 24% (8 cases, and 2 with no value); Tauc gap 22% low and 29% (27 cases). Over amorphous materials of all sorts, they were 1% high and 2% for 50 bond lengths, and 1% high and 13% for 53 coordination numbers. Between like materials the Tauc gap did no better than predicting no change. There were too few cases to judge dielectric constant κ. No formation energy or thermal conductivity was compared.", "properties": {"density": {"bar": "met", "least_change_taken_as_resolved": "10%"}, "Young's modulus": {"bar": "missed, with an error in a change of 20%, against a bar of 13% and 44% for predicting no change", "least_change_taken_as_resolved": "22%"}, "refractive index": {"bar": "missed, with an error in a change of 11%, against a bar of 3.5% and 22% for predicting no change", "least_change_taken_as_resolved": "13%"}, "mean bond length": {"bar": "missed, with an error in a change of 2.7% among films, against a bar of 2% and 22% for predicting no change", "least_change_taken_as_resolved": "4%"}, "mean coordination number": {"bar": "missed, with an error in a change of 13% (15% among films), against a bar of 10% and 69% for predicting no change", "least_change_taken_as_resolved": "17%"}}, "failed": {"Tauc gap, between like materials": "an error in a change of 29%, against a bar of 9% and 24% for predicting no change"}}, "atoms_in_the_cell": {"Si": 19, "Sn": 14, "Te": 67}, "density_g_per_cm3": 4.985, "youngs_modulus_gpa": 17.927, "mean_coordination": 2.74, "mean_bond_length_angstrom": 2.721, "formation_energy_ev_per_atom": -0.028, "refractive_index": 3.783, "tauc_gap_ev": 0.828, "bulk_modulus_gpa": 14.189, "shear_modulus_gpa": 6.952, "electronic_dielectric_constant": 11.673, "hse06_gap_between_levels_at_gamma_ev": 0.575, "failures": [], "structure_from_the_learned_potential": {"cubic_cell_side_angstrom": 15.108, "positions_angstrom": {"Si": [[9.109, 10.135, 10.965], [12.971, 11.611, 7.327], [6.487, 10.579, 9.858], [5.032, 11.992, 6.783], [5.991, 7.937, 0.824], [13.121, 8.924, 0.185], [2.999, 0.758, 9.81], [14.281, 7.207, 11.265], [11.514, 8.795, 13.581], [3.557, 5.325, 1.364], [5.205, 14.241, 4.934], [12.096, 0.103, 12.533], [10.176, 2.872, 2.864], [8.934, 4.24, 6.847], [8.343, 0.438, 13.46], [2.584, 0.355, 13.482], [2.068, 4.218, 4.382], [9.678, 2.26, 14.007], [0.443, 6.753, 13.127]], "Sn": [[11.998, 15.071, 4.576], [6.364, 10.705, 3.118], [2.677, 9.222, 10.738], [2.489, 5.301, 9.7], [8.84, 11.349, 0.026], [14.289, 15.057, 9.16], [14.112, 10.705, 4.101], [12.246, 4.849, 14.735], [5.51, 2.252, 7.842], [12.424, 4.795, 5.35], [10.358, 2.189, 9.761], [10.326, 8.876, 2.573], [5.909, 1.679, 0.586], [0.019, 8.127, 7.653]], "Te": [[5.958, 8.136, 10.131], [13.701, 13.286, 12.802], [8.641, 10.876, 8.558], [9.41, 8.298, 14.841], [14.077, 0.29, 2.769], [5.058, 13.356, 2.643], [15.026, 4.452, 13.873], [6.609, 6.296, 14.096], [11.874, 9.35, 7.811], [2.832, 6.802, 12.372], [12.839, 6.929, 1.661], [7.259, 7.812, 2.977], [2.343, 11.476, 13.314], [0.395, 8.896, 14.505], [8.603, 7.665, 11.0], [5.309, 1.69, 4.865], [7.123, 13.356, 6.326], [5.961, 10.432, 0.212], [2.517, 2.39, 7.954], [2.984, 7.753, 8.126], [1.448, 12.287, 0.9], [9.332, 4.811, 4.372], [0.263, 11.235, 6.888], [7.104, 5.925, 7.251], [0.248, 14.916, 14.36], [11.366, 10.721, 11.913], [0.576, 13.287, 3.594], [2.649, 10.79, 3.006], [6.102, 4.592, 9.427], [5.385, 0.041, 9.522], [0.922, 8.696, 3.466], [4.57, 4.296, 14.393], [5.176, 9.817, 5.581], [11.894, 1.275, 14.741], [7.764, 14.221, 0.335], [14.804, 1.614, 6.998], [3.166, 13.583, 6.232], [2.889, 1.429, 0.59], [12.471, 10.952, 1.473], [2.586, 1.679, 4.268], [5.385, 4.549, 2.865], [0.355, 4.933, 6.018], [11.647, 12.331, 5.256], [10.877, 4.881, 8.309], [13.206, 1.827, 10.998], [9.018, 11.605, 2.96], [12.194, 13.208, 9.09], [9.653, 3.837, 12.093], [11.905, 6.761, 12.125], [2.513, 2.22, 11.789], [3.521, 7.79, 1.173], [8.832, 3.689, 0.839], [14.574, 5.492, 9.493], [12.628, 3.354, 2.609], [8.312, 1.821, 7.02], [1.496, 13.846, 10.046], [9.802, 14.471, 11.639], [9.591, 0.472, 3.254], [4.364, 11.664, 9.187], [6.184, 1.474, 12.747], [4.091, 5.486, 5.135], [11.972, 1.899, 6.602], [12.308, 8.394, 5.224], [7.274, 11.514, 12.074], [4.169, 13.556, 12.951], [14.831, 9.492, 10.376], [1.225, 4.76, 2.073]]}}, "structure_relaxed_by_dft": {"cubic_cell_side_angstrom": 15.296, "positions_angstrom": {"Si": [[9.203, 10.215, 11.165], [13.128, 11.838, 7.369], [6.597, 10.701, 10.01], [5.12, 12.167, 6.912], [5.911, 8.019, 0.896], [13.247, 9.032, 0.204], [3.021, 0.731, 9.932], [14.417, 7.43, 11.397], [11.602, 8.927, 13.814], [3.531, 5.367, 1.351], [5.282, 14.437, 4.992], [12.245, 0.051, 12.745], [10.386, 2.866, 2.865], [9.098, 4.113, 6.899], [8.477, 0.426, 13.727], [2.548, 0.341, 13.582], [2.091, 4.161, 4.379], [9.843, 2.251, 14.218], [0.427, 6.972, 13.251]], "Sn": [[12.341, 0.053, 4.67], [6.485, 10.8, 3.234], [2.632, 9.526, 10.831], [2.437, 5.613, 9.811], [8.861, 11.445, 0.031], [14.483, 15.221, 9.177], [14.26, 10.831, 4.098], [12.449, 4.971, 14.813], [5.618, 2.149, 7.804], [12.637, 4.775, 5.295], [10.485, 2.123, 10.026], [10.329, 8.896, 2.576], [5.994, 1.586, 0.634], [15.289, 8.441, 7.801]], "Te": [[6.154, 8.234, 10.0], [13.84, 13.412, 13.083], [8.781, 11.189, 8.822], [9.453, 8.396, 14.983], [14.414, 0.276, 2.836], [5.166, 13.456, 2.733], [15.248, 4.652, 14.0], [6.522, 6.434, 14.326], [12.044, 9.562, 7.778], [2.824, 7.062, 12.485], [12.931, 7.012, 1.642], [7.215, 7.899, 3.06], [2.409, 11.624, 13.482], [0.332, 9.08, 14.687], [8.755, 7.727, 10.976], [5.379, 1.704, 4.765], [7.202, 13.551, 6.38], [5.98, 10.546, 0.365], [2.65, 2.466, 8.137], [2.945, 8.055, 8.213], [1.56, 12.395, 0.942], [9.526, 4.757, 4.427], [0.24, 11.442, 6.884], [7.252, 5.809, 7.171], [0.274, 15.01, 14.58], [11.431, 10.86, 12.154], [0.574, 13.342, 3.624], [2.734, 10.882, 3.095], [6.127, 4.511, 9.301], [5.478, 0.134, 9.718], [0.898, 8.853, 3.541], [4.558, 4.297, 14.594], [5.3, 9.971, 5.724], [12.082, 1.299, 14.924], [7.851, 14.38, 0.412], [15.071, 1.985, 7.287], [3.274, 13.823, 6.366], [2.968, 1.495, 0.454], [12.602, 11.053, 1.549], [2.648, 1.628, 4.263], [5.374, 4.627, 2.874], [0.363, 4.872, 6.045], [11.878, 12.598, 5.254], [11.014, 4.733, 8.406], [13.356, 1.72, 11.133], [9.123, 11.682, 2.997], [12.391, 13.314, 9.24], [9.797, 3.836, 12.293], [12.046, 6.909, 12.332], [2.468, 2.203, 11.887], [3.425, 7.854, 1.275], [8.963, 3.64, 0.879], [14.726, 5.732, 9.608], [12.832, 3.387, 2.61], [8.387, 1.716, 7.082], [1.519, 13.974, 10.13], [9.919, 14.613, 11.895], [9.892, 0.458, 3.342], [4.493, 11.836, 9.326], [6.318, 1.491, 13.009], [4.066, 5.474, 5.178], [12.255, 2.018, 6.657], [12.446, 8.635, 5.171], [7.299, 11.461, 12.328], [4.184, 13.744, 13.131], [14.947, 9.753, 10.524], [1.211, 4.726, 2.082]]}}, "run_times": ["melt and quench on a learned NEP in LAMMPS, and an anneal on PET-MAD-S 1.6, 6 runs (100 atoms): 699 to 841 s each on 4 vCPUs (AMD EPYC, Intel Xeon).", "r²SCAN+rVV10 relaxation in VASP, 6 runs (100 atoms): 453 to 3,234 s each on 16 vCPUs (AMD EPYC, Intel Xeon).", "r²SCAN response to a field in VASP (100 atoms): 1,601 s on 16 vCPUs (Intel Xeon).", "r²SCAN+rVV10 force constants in VASP (100 atoms): 615 s on 16 vCPUs (Intel Xeon).", "r²SCAN+rVV10 elastic constants in VASP, 6 runs (100 atoms): 805 to 1,788 s each on 16 vCPUs (AMD EPYC, Intel Xeon).", "HSE06 levels in VASP, 4 runs (100 atoms): 137 to 218 s each on 16 vCPUs (AMD EPYC, Intel Xeon).", "r²SCAN optical spectrum in VASP, 4 runs (100 atoms): 437 to 734 s each on 16 vCPUs (AMD EPYC, Intel Xeon).", "r²SCAN response to a field in VASP, with no result, 3 runs: 53 to 92 s each on 16 vCPUs (AMD EPYC, Intel Xeon)."]}